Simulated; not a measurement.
{"formula": "MnV2Se2S2", "space_group": "C2/m", "property": "band gap and magnetic moments under pressure", "method": {"name": "r²SCAN, from cells of slightly less and more volume with the shape and atoms relaxed, at 0 K", "program": "dft", "known_error": "In our tests of r²SCAN on nine mostly stiff crystals without moments, the gap's dE/d ln V was on average 1.0 eV from the measured one and its dE/dP 7 meV per GPa, though a soft crystal's error per GPa can be many times that, and those tests say nothing of a magnet's slopes."}, "notes": ["The remaining notes are on the crystal's structure and ground state.", "r²SCAN can choose the wrong magnetic order, or give one to a crystal that really has none."], "caution": "Some of these results are doubtful; see the notes after them.", "structure": {"cell": {"a": 13.072, "b": 3.572, "c": 6.083, "beta": 113.93}, "sites": [["Mn", "2a", 0, 0, 0], ["V", "4i", 0.2543, 0, 0.2806], ["Se", "4i", 0.118, 0, 0.4681], ["S", "4i", 0.3564, 0, 0.0077]], "relaxed_in": "r²SCAN", "starting_structure": "a calculated one from the Open Quantum Materials Database"}, "values": {"gap_slope_with_pressure_meV_per_GPa": -11.2, "gap_slope_with_log_volume_eV": 0.8, "least_direct_gap_slope_with_log_volume_eV": 1.1, "log_moment_slope_with_log_volume": 0.47, "hydrostatic_bulk_modulus_GPa": 71.9}, "ground_state": {"method": "r²SCAN", "program": "dft", "energy_above_hull_meV_per_atom": 37, "band_gap_eV": 0.2, "magnetic_order": "ferrimagnetic", "kind_of_order_is_decided_in_this_method": false}, "notes_on_the_results": {"notes": ["With 1% less and more volume (steps of 0.01 in ln V), and the shape and atoms relaxed, in the same magnetic order, the pressure changes by +0.73 and −0.70 GPa, which is a bulk modulus of 71.9 GPa. Each 1% of volume changes a by 0.39%, b by 0.30% and c by 0.28%, and the angles too.", "The r²SCAN gap changes by −9 meV when squeezed and by +8 meV when stretched, so dE/d ln V is 0.80 eV and dE/dP is −11.2 meV per GPa.", "The least direct gap changes by −12 meV when squeezed and by +10 meV when stretched, so its dE/d ln V is 1.10 eV and its dE/dP is −15.2 meV per GPa.", "The integral of the spin density's size, which is 1.30 μB per atom, changes by −0.48% when squeezed and by +0.47% when stretched, so d ln m/d ln V is 0.47. The net moment doesn't change.", "A slope of under 1 eV in the volume is within the method's error, so even its sign is unsure.", "The remaining notes are on the crystal's structure and ground state.", "The magnetic order is undecided, since the lowest states are too close to rank with confidence.", "The gap depends on the order: in r²SCAN and on the same k-points, another state, with opposed spins and no net moment, has a gap that is 0.15 eV wider.", "Calculated moments can open a gap as narrow as this crystal's in one that is really a metal, as r²SCAN's do in TaSe₂, though a real gap may also be wider."]}, "run_times": {"this_property": ["r²SCAN relaxation in a fixed cell, 7 runs (7 atoms, 288 k-points, spin-polarised): from 10 s (1 step) to 36 s (5 steps) on 16 vCPUs (Intel Xeon), summing to 2.7 min.", "r²SCAN single point with band energies, 3 runs (7 atoms, 288 k-points, bands at 286 k-points, spin-polarised): 20 to 22 s each on 16 vCPUs (Intel Xeon), summing to 64 s.", "Together these used 61 vCPU-minutes."]}}